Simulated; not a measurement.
{"formula": "Ag3Au5", "space_group": "Pmm2", "property": "electric field gradients and quadrupole couplings", "method": {"name": "r²SCAN", "program": "dft", "known_error": "These runs use's own PAW data, which differ from the ground state's."}, "notes": ["The gradients are for atoms at rest. Vzz is the tensor's principal value of largest size. A coupling is the size of eQVzz/h, for the isotope's tabulated quadrupole moment Q (Stone, IAEA, INDC(NDS)-0833, 2021). A site's number counts its element's sites in the structure's order.", "Spin–orbit coupling is left out, which can move the gradients at and beside Au. In our tests it moved some heavy elements' by next to nothing, and Bi's in Bi₂Se₃ by over half."], "caution": "Some of these results are doubtful; see the notes after them.", "values": {"sites": {"Ag1": {"Vzz_1e21_V_per_m2": 0.45, "asymmetry": 0.25}, "Ag2": {"Vzz_1e21_V_per_m2": 2.36, "asymmetry": 0.17}, "Au1": {"Vzz_1e21_V_per_m2": -2.93, "asymmetry": 0.97, "Vzz_axis": "along b (towards a neighbouring Au)", "isotope": "197Au", "quadrupole_coupling_size_MHz": 38.8, "highest_NQR_line_MHz": 22.2}, "Au2": {"Vzz_1e21_V_per_m2": 4.66, "asymmetry": 0.09, "Vzz_axis": "along a", "isotope": "197Au", "quadrupole_coupling_size_MHz": 61.6, "highest_NQR_line_MHz": 30.8}, "Au3": {"Vzz_1e21_V_per_m2": 3.41, "asymmetry": 0.91, "Vzz_axis": "along b (towards a neighbouring Ag)", "isotope": "197Au", "quadrupole_coupling_size_MHz": 45.0, "highest_NQR_line_MHz": 25.4}, "Au4": {"Vzz_1e21_V_per_m2": -3.6, "asymmetry": 0.82, "Vzz_axis": "at 14° to its shortest bond (to Au)", "isotope": "197Au", "quadrupole_coupling_size_MHz": 47.6, "highest_NQR_line_MHz": 26.4}}}, "structure": {"cell": {"a": 4.139, "b": 5.795, "c": 5.807}, "sites": [["Ag", "1a", 0, 0, 0], ["Ag", "2h", 0.5, 0.2495, 0.2495], ["Au", "1a", 0, 0, 0.4971], ["Au", "1b", 0, 0.5, 0.4961], ["Au", "1b", 0, 0.5, 1.0001], ["Au", "2h", 0.5, 0.2488, 0.7514]], "relaxed_in": "r²SCAN", "starting_structure": "a calculated one from the Alexandria database"}, "ground_state": {"method": "r²SCAN", "program": "dft", "energy_above_hull_meV_per_atom": 9, "magnetic_order": "none"}, "notes_on_the_results": {"notes": ["At Au1, a coarser mesh of k-points changes the gradient by 7%.", "At Au2, a coarser mesh of k-points changes the gradient by 7%.", "At Au3, a coarser mesh of k-points changes the gradient by 6%.", "At Au4, a coarser mesh of k-points changes the gradient by 5%.", "By Löwdin's projections in the DFT code, Au2's d orbitals hold 9.79 electrons, and dxy + dx²−y² − (dxz + dyz)/2 − dz² is −0.01, with z along the axis of Vzz; Au3's d orbitals hold 9.79 electrons, and dxy + dx²−y² − (dxz + dyz)/2 − dz² is −0.01, with z along the axis of Vzz; Au4's d orbitals hold 9.79 electrons, and dxy + dx²−y² − (dxz + dyz)/2 − dz² is +0.01, with z along the axis of Vzz. These counts move charge from anions to cations, so they compare only between sites with like neighbours, and to about 0.03 electron. A positive imbalance makes Vzz more positive, but uneven p orbitals, which aren't counted, often outweigh it.", "The gradient at Au1, Au2, Au3 and Au4 is less sure than the known error says. Those of linear gold(I) were 11 to 38% too small, and those of square-planar gold(III) up to 1.9 mm/s off, most of all where the measured one is near zero.", "At Ag1 and Ag2, a coarser mesh of k-points may change the gradient by up to a quarter, or by 0.04 × 10²¹ V/m² where it is small.", "Where the asymmetry is near 1, Vzz's sign and axis say little.", "The remaining notes are on the crystal's structure and ground state.", "Another structure of this formula, one from Alexandria in space group Cmmm, lies 9 meV per atom below the crystal."]}, "run_times": {"this_property": ["r²SCAN single point with electric field gradients (8 atoms, 2,800 k-points): 6.5 min on 4 vCPUs (Intel Xeon).", "r²SCAN single point with electric field gradients on a coarser k-mesh as a check (8 atoms, 1,280 k-points): 64 s on 4 vCPUs (Intel Xeon).", "r²SCAN single point (8 atoms, 576 k-points): 68 s on 4 vCPUs (Intel Xeon).", "Together these used 35 vCPU-minutes."]}}